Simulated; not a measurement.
{"formula": "RbNbB2O6", "space_group": "Pmn2_1", "property": "electronic permittivity and Born charges", "method": {"name": "HSE06 perturbation theory, with the ions held, on the structure from r²SCAN", "program": "dft", "known_error": "In our tests of HSE06 on 19 crystals without moments, the electronic permittivity was typically 2% from the measured one, and at worst 35% too low."}, "notes": ["The indices and the reflectance, at normal incidence, hold well below the gap and above the vibrations, and the polarisability is by Clausius and Mossotti's relation. A single permittivity is a mean over directions, and the single index and the reflectance follow from the mean electronic permittivity. The principal indices are listed lowest first, and the birefringence is their spread.", "Tensors have x along a and y in the plane of a and b, and a Born tensor is that of the atom at its site's listed position, with a row for each direction of the field. An element's sites are numbered in the structure's order.", "The structure's stability wasn't tested in HSE06.", "The remaining notes are on the crystal's structure and ground state.", "In a wide-gap oxide of Ti, V, Nb, Ta, Mo or W, the gap in r²SCAN is typically 0 to 15% below the measured edge of absorption, by our tests."], "caution": "Some of these results are doubtful; see the notes after them.", "values": {"electronic_permittivity": 3.02, "refractive_index": 1.74, "principal_refractive_indices": [1.717, 1.738, 1.758], "birefringence": 0.041, "reflectance_below_the_gap": 0.073, "electronic_polarisability_Å3_per_formula_unit": 13.5, "electronic_permittivity_tensor": [[3.02, 0, 0], [0, 2.95, 0], [0, 0, 3.09]], "born_charges_e": [{"site": "Rb", "mean": 1.27, "tensor": [[1.33, 0, 0], [0, 1.21, 0.11], [0, 0.05, 1.26]]}, {"site": "Nb", "mean": 6.5, "tensor": [[5.93, 0, 0], [0, 7.16, 0.06], [0, 0.01, 6.41]]}, {"site": "B", "mean": 2.57, "tensor": [[3.38, 0.67, 0.76], [0.22, 1.11, 0.56], [0.69, 1.17, 3.22]]}, {"site": "O1", "mean": -1.73, "tensor": [[-2.93, 0, 0], [0, -0.71, -0.14], [0, -0.34, -1.54]]}, {"site": "O2", "mean": -2.49, "tensor": [[-0.98, 0, 0], [0, -5.44, 0.01], [0, 0.06, -1.05]]}, {"site": "O3", "mean": -2.06, "tensor": [[-1.87, -0.28, -1.0], [-0.09, -1.15, -0.49], [-0.92, -0.77, -3.15]]}, {"site": "O4", "mean": -2.29, "tensor": [[-3.19, -0.66, 1.75], [-0.4, -1.07, 0.28], [1.79, 0.55, -2.61]]}]}, "measured": ["Measured on RbNb(BO3)2 (phase not stated): refractive index 1.757 (at 589 nm, least principal value).", "Measured on RbNb(BO3)2 (phase not stated): refractive index 1.802 (at 589 nm, greatest principal value).", "Measured on RbNb(BO3)2 (phase not stated): refractive index 1.777 (at 589 nm, middle principal value)."], "structure": {"cell": {"a": 7.482, "b": 3.971, "c": 9.471}, "sites": [["Rb", "2a", 0, 0.0467, 0], ["Nb", "2a", 0, 0.3229, 0.3962], ["B", "4b", 0.1652, 0.5172, 0.6837], ["O", "2a", 0, 0.5483, 0.7515], ["O", "2a", 0, 0.8714, 0.3972], ["O", "4b", 0.1811, 0.3862, 0.5525], ["O", "4b", 0.1906, 0.368, 0.2555]], "relaxed_in": "r²SCAN", "starting_structure": "a calculated one from the Materials Cloud three-dimensional crystals database, as copied in the data set Massive Atomic Diversity"}, "ground_state": {"method": "r²SCAN", "program": "dft", "energy_above_hull_meV_per_atom": 0, "magnetic_order": "none"}, "notes_on_the_results": {"notes": ["Those differ slightly, which adds to the error of any difference between the runs, and can by itself fail a check.", "The field's k-mesh was a little too coarse. So HSE06's response is corrected by two thirds of the change that r²SCAN shows from that mesh to a converged one, since HSE06's electronic permittivity changed by about that share in our tests. Uncorrected, the mean electronic permittivity is 2.99."]}, "run_times": {"this_property": ["HSE06 single point (20 atoms, 8 k-points): 17 s on 16 vCPUs (AMD EPYC).", "HSE06 DFPT permittivity and Born charges with their ground state (20 atoms, 8 k-points): 5.1 min on 16 vCPUs (AMD EPYC).", "r²SCAN DFPT permittivity and Born charges with their ground state (20 atoms, 8 k-points): 73 s on 4 vCPUs (AMD EPYC).", "r²SCAN DFPT permittivity and Born charges with their ground state (20 atoms, 36 k-points, further k-points of its own for the field's response): 21 s on 16 vCPUs (AMD EPYC).", "Together these used 96 vCPU-minutes."]}}